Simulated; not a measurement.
{"formula": "K2ScSi4O10F", "space_group": "I4/m", "property": "Bader charges", "method": {"name": "r²SCAN, with Bader's analysis of the density", "program": "our DFT code", "known_error": "In our tests on over 100 crystals, our DFT code's and VASP's mean charges of an element differed by 0.01 e in the median, and by about 0.3 e at most, in perchlorates, where our DFT code's match a calculation with all the electrons."}, "notes": ["Sites are numbered by element in the order of the structure's list, and are given only where an element's atoms differ by 0.05 e or more.", "A Bader charge is not an oxidation state: in a salt it's usually smaller, and in an alloy it also counts how the atoms share the space.", "Our own script averages the atoms' charges, and gives any maximum of the density on a bond between two like atoms of a non-metal or metalloid to those atoms.", "The remaining notes are on the crystal's structure and ground state.", "The gap in r²SCAN is typically 20 to 30% too narrow, by our tests."], "structure": {"cell": {"a": 11.221, "c": 8.169}, "sites": [["K", "8h", 0.1832, 0.1819, 0], ["Sc", "4e", 0, 0, 0.2551], ["Si", "16i", 0.0112, 0.6863, 0.3084], ["O", "8h", 0.183, 0.4466, 0], ["O", "16i", 0.0014, 0.1842, 0.2348], ["O", "16i", 0.1138, 0.6149, 0.2048], ["F", "2a", 0, 0, 0], ["F", "2b", 0, 0, 0.5]], "relaxed_in": "r²SCAN", "starting_structure": "a measured one from the Crystallography Open Database"}, "values": {"mean_charges_e": {"K": 0.88, "Sc": 2.23, "Si": 3.34, "O": -1.66, "F": -0.8}, "charges_of_unlike_sites_e": {"O1": -1.7, "O2": -1.59, "O3": -1.7}, "mean_basin_volumes_Å3": {"K": 19.8, "Sc": 8.2, "Si": 2.8, "O": 18.0, "F": 14.9}}, "ground_state": {"method": "r²SCAN", "program": "our DFT code", "energy_above_hull_meV_per_atom": 0, "magnetic_order": "none"}, "run_times": {"this_property": ["Our DFT code, r²SCAN single point with Bader charges (36 atoms, 96 k-points): 13 s on 16 vCPUs (AMD EPYC)."]}}